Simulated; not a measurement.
{"formula": "PtI3", "space_group": "C2/c", "property": "spin–orbit splittings at the band edges", "method": {"name": "r²SCAN with spin–orbit coupling", "program": "dft", "known_error": "In our tests on 11 semiconductors with no atom heavier than tellurium, r²SCAN's split-off energies were typically 5% under the measured ones (in Carrier and Wei, arXiv:cond-mat/0403409), while its gaps are usually too narrow, and its spin splittings have had only one test against measurement (Sakano et al., arXiv:1205.3005)."}, "notes": ["The bands, and so the gap, were made self-consistent with spin–orbit coupling, with no atom moved.", "The crystal has an inversion, which with time reversal keeps every level twofold, so no band's spins are split.", "Coordinates of k are in the reciprocal axes of the conventional cell."], "caution": "The crystal's structure or ground state is in some doubt; see the notes after the results.", "values": {"r²SCAN_gap_without_the_coupling_eV": 0.47, "r²SCAN_gap_with_the_coupling_eV": 0.42, "valence_top_at": "near k = (0.15, 0.02, −0.42)", "conduction_bottom_at": "near k = (0, 0.99, 0)", "valence_spin_splitting_meV": 0, "valence_spin_splitting_coefficient_α_eV_Å": 0, "conduction_spin_splitting_meV": 0, "conduction_spin_splitting_coefficient_α_eV_Å": 0}, "structure": {"cell": {"a": 6.737, "b": 12.034, "c": 13.333, "beta": 100.94}, "sites": [["Pt", "4c", 0.25, 0.25, 0], ["Pt", "4e", 0, 0.595, 0.25], ["I", "8f", 0.1075, 0.246, 0.6208], ["I", "8f", 0.1314, 0.4348, 0.1382], ["I", "8f", 0.1443, 0.0992, 0.1229]], "relaxed_in": "r²SCAN+rVV10", "starting_structure": "a calculated one from the Materials Project"}, "ground_state": {"method": "r²SCAN+rVV10", "program": "dft", "energy_above_hull_meV_per_atom": 0, "magnetic_order": "none"}, "notes_on_the_results": {"notes": ["Without the coupling, neither edge is a threefold level that lies clear of the other bands, so no split-off energy is given.", "The remaining notes are on the crystal's structure and ground state.", "The ground state's band edges weren't searched for again with spin–orbit coupling, so its gap with that may be too wide.", "In r²SCAN+rVV10, a gap as narrow as this crystal's is often half the real one, or less."]}, "run_times": {"this_property": ["r²SCAN single point (16 atoms, 24 k-points): 19 s on 4 vCPUs (AMD EPYC).", "r²SCAN single point (16 atoms, 80 k-points): 18 s on 16 vCPUs (AMD EPYC).", "r²SCAN single point with band energies, 2 runs (16 atoms, 50 k-points): 17 s (bands at 30 k-points) and 24 s (bands at 75 k-points) on 16 vCPUs (AMD EPYC).", "r²SCAN+SOC single point with band energies (16 atoms, 30 k-points, with a search for the band edges over many further k-points): 59 s on 16 vCPUs (AMD EPYC).", "Together these used 33 vCPU-minutes."]}}